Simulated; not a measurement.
{"series": "Al(hfac)* → Al* + hfac* (hfac is hexafluoroacetylacetonate, C5HO2F6) on θ-CuAl₂(001)", "what_changes": "the layer that covers the face", "about": "These values are gathered from the members' own records, and the series may have further members that aren't given here. A pair of members is compared in the methods that have both. The methods disagree on it if two put it in opposite orders, each by more than any stated margin, and it's otherwise too close to tell if one is within that margin. Signs are counted likewise. A percentage is null where the mean size is within the margin. Agreement between methods doesn't show that they're right.", "quantities": [{"quantity": "the top above the reactants, in eV", "methods_and_checks": ["Plane-wave PAW DFT. rev-vdW-DF2 made the structures and vibrations, from starts that learned potentials proposed, and r²SCAN+rVV10, optB88-vdW and RPBE are single points on those structures. optB88-vdW is close kin to rev-vdW-DF2, so their agreement shows little. RPBE has no dispersion, so it binds large fragments too weakly, to the slab and to each other. A star marks what is adsorbed. Energies are electronic, with no zero-point energy unless they say so. PET-MAD ran with D3 dispersion. A covered cell keeps its whole layer, and no barrier to getting through that is counted. Against 15 barriers of small molecules on Ru, Rh, Ir and NiAl, derived from measurements (three are those of functionals that match molecular beams, one of them RPBE), the mean absolute error was 0.41 eV (46% of the mean size) in rev-vdW-DF2, 0.50 (55%) in r²SCAN+rVV10, 0.35 (39%) in optB88-vdW and 0.16 (18%) in RPBE. On average rev-vdW-DF2 put the 7 from the gas 0.56 eV (77%) too low, the 5 splittings on the surface 0.29 eV (31%) too low and the 3 recombinations 0.28 eV (22%) too high. In rev-vdW-DF2, 29 differences between them of over 0.2 eV (0.87 on average) were 58% off, and 86% had the right sign. So rev-vdW-DF2 missed our pass mark (0.2 eV and 25%, with differences under 50% off and 85% right in sign). RPBE met it. Trends between faces are barely tested. No measured case had a halogen, a precursor or a large ligand, or was on Mo or a silicide. That check is of clean faces. Among spectators only two values were checked, water's binding among O on Ru and CO's barrier to burning among O on Rh (with 0.44 of a layer, against the measured 0.5), and the mean absolute error was 0.18 eV (20% of the mean size) in rev-vdW-DF2, 0.33 (37%) in r²SCAN+rVV10, 0.18 (21%) in optB88-vdW and 0.27 (30%) in RPBE. These are too few for a pass."], "members": [{"member": "none", "r²SCAN+rVV10": 0.3, "optB88-vdW": 0.05, "RPBE": 0.07}, {"member": "F*, 15 in the cell, or 8.2 a nm²", "note": "Its own record lists doubts. ", "r²SCAN+rVV10": 1.61, "optB88-vdW": 1.42, "RPBE": 2.03}]}]}